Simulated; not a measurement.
{"formula": "BaSbO2Cl", "space_group": "Cmcm", "property": "spin–orbit splittings at the band edges", "method": {"name": "r²SCAN with spin–orbit coupling", "program": "dft", "known_error": "In our tests on 11 semiconductors with no atom heavier than tellurium, r²SCAN's split-off energies were typically 5% under the measured ones (in Carrier and Wei, arXiv:cond-mat/0403409), while its gaps are usually too narrow, and its spin splittings have had only one test against measurement (Sakano et al., arXiv:1205.3005)."}, "notes": ["The bands, and so the gap, were made self-consistent with spin–orbit coupling, with no atom moved.", "The crystal has an inversion, which with time reversal keeps every level twofold, so no band's spins are split.", "Coordinates of k are in the reciprocal axes of the conventional cell.", "The remaining notes are on the crystal's structure and ground state.", "The gap in r²SCAN is typically 20 to 30% too narrow, by our tests."], "structure": {"cell": {"a": 5.88, "b": 12.924, "c": 5.544}, "sites": [["Ba", "4c", 0, 0.1278, 0.25], ["Sb", "4c", 0, 0.4311, 0.25], ["O", "8e", 0.2837, 0, 0], ["Cl", "4c", 0, 0.7518, 0.25]], "relaxed_in": "r²SCAN", "starting_structure": "a measured one from the Crystallography Open Database"}, "values": {"r²SCAN_gap_without_the_coupling_eV": 3.34, "r²SCAN_gap_with_the_coupling_eV": 3.31, "valence_top_at": "near k = (0.44, 0, 0)", "conduction_bottom_at": "near k = (0.35, 0, 0)", "valence_spin_splitting_meV": 0, "valence_spin_splitting_coefficient_α_eV_Å": 0, "conduction_spin_splitting_meV": 0, "conduction_spin_splitting_coefficient_α_eV_Å": 0}, "ground_state": {"method": "r²SCAN", "program": "dft", "energy_above_hull_meV_per_atom": 0, "magnetic_order": "none"}, "notes_on_the_results": {"notes": ["Without the coupling, neither edge is a threefold level that lies clear of the other bands, so no split-off energy is given."]}, "run_times": {"this_property": ["r²SCAN+SOC single point with band energies (10 atoms, 48 k-points, with a search for the band edges over many further k-points): 11 s on 16 vCPUs (AMD EPYC)."]}}